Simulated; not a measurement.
{"formula": "Mg5Pt6Cu", "space_group": "Immm", "property": "optical response and colour of a metal", "method": {"name": "r²SCAN", "program": "dft", "known_error": "In our tests on 21 metals, its reflectance near 633 nm missed the measured one by 4 percentage points in the median, but by 19 to 28 in copper, TiN and AuAl₂, and in an earlier test by 38 in VN."}, "notes": ["The spectrum is that of independent particles, without local fields or spin–orbit coupling. The free electrons' damping isn't calculated, but taken as 0.1 eV. The transitions between bands are smeared by 0.1 eV, and their lifetimes, which would smooth peaks and dips, are left out.", "A reflectance is a flat surface's at normal incidence, and the colour is that of its mirror reflection in daylight. They and ε are means over polarisations. The film is free-standing and has that mean ε, and the sunlight is AM1.5G. The sphere is far smaller than the wavelength, and a value for a range is a mean over photon energy.", "The lowest plasmon is taken as the first energy at which ε₁ rises through zero with an ε₂ under 2, or under 5 if that zero is sharp. The strongest peak of energy loss can lie far higher. Over 8 eV ε₁ often grazes zero, so the plasmon can be many eV wide, and another zero could have counted. Its energy hasn't been tested against measurement."], "values": {"unscreened_plasma_energy_of_free_electrons_eV": 6.33, "least_unscreened_plasma_energy_over_polarisations_eV": 5.94, "polarisation_of_plasmon_and_onset": "along b", "lowest_plasmon_eV": 16.31, "interband_onset_eV": null, "reflectance_percent": {"450 nm": 55, "550 nm": 60, "633 nm": 62, "650 nm": 62}, "permittivity_at_633_nm": {"ε1": -8.0, "ε2": 19}, "interband_ε2": {"0.5 eV": 48, "0.75 eV": 23, "1 eV": 16, "1.25 eV": 15, "1.5 eV": 19, "2 eV": 17, "3 eV": 11, "5 eV": 5.8}, "plasmonic_quality_−ε1/ε2_at_633_nm": 0.43, "colour_CIELAB": {"L*": 82, "a*": 1, "b*": 4, "C*": 4}, "sunlight_absorbed_by_an_opaque_piece_percent": 33, "daylight_through_a_10_nm_film_percent": 27, "width_of_hyperbolic_range_eV": 0.0, "absorption_of_a_small_sphere_in_water_um2_per_um3": {"400 to 700 nm": 19, "700 to 1350 nm": 5.5}, "mean_interband_ε2_from_800_to_2500_nm": 21}, "structure": {"cell": {"a": 4.123, "b": 7.08, "c": 12.387}, "sites": [["Mg", "2a", 0, 0, 0], ["Mg", "4i", 0, 0, 0.3375], ["Mg", "4j", 0.5, 0, 0.1668], ["Pt", "4h", 0, 0.2476, 0.5], ["Pt", "8l", 0, 0.2517, 0.1652], ["Cu", "2d", 0.5, 0, 0.5]], "relaxed_in": "r²SCAN", "starting_structure": "a calculated one from the Alexandria database"}, "ground_state": {"method": "r²SCAN", "program": "dft", "energy_above_hull_meV_per_atom": 6, "magnetic_order": "none"}, "notes_on_the_results": {"notes": ["The free electrons' plasma energy is 6.33 eV (6.1 along a, 6.9 along b and 5.9 along c). The plasmon is given for light polarised along b, where the crystal conducts best. That polarisation's ε₁ first rises through zero at 4.74 eV, but with an ε₂ of 5.4 that is too damped to count as a plasmon. The lowest zero that is sharp, or has little loss, is the plasmon at 16.31 eV.", "Up to 8 eV, the mean ε₂ of the transitions between bands has a local peak of 20 at 1.7 eV. For light polarised along b, the ε₂ of the transitions between bands is already over 1 at 0.3 eV, the lowest energy that is looked at, so no onset is given. A clear window, in which it stays under 1 just above the plasmon, is looked for only where the plasmon lies under 5 eV.", "At 633 nm, depending on the polarisation, it reflects 61% along a, 65% along b and 61% along c, a contrast of 4 points.", "The absorption of a small sphere of it in water has no strong, clear peak between 0.5 and 5 eV, but rises to 80 μm² per μm³ by 5 eV. The sphere's plasmon needs ε₁ near −3.5 and a small ε₂.", "From 7.12 eV to 8 eV, the highest that is looked at, ε₁ is negative for one polarisation and positive for another, and that is the widest of several such stretches. But to count as hyperbolic it has to be larger in size than ε₂ in both, and no such range is 0.05 eV wide. Within that stretch it comes nearest at 7.74 eV, where ε is −0.17 + 2.9i along a, 0.23 + 2.9i along b and −0.23 + 2.9i along c."]}, "run_times": {"this_property": ["r²SCAN single point with independent-particle optics (12 atoms, 324 k-points, 162-point k-mesh for the optics, 177 bands, k·p interpolation between the k-points): 2.6 min on 4 vCPUs (AMD EPYC)."]}}